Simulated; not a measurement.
{"formula": "NiCu", "space_group": "P-3m1", "property": "plasma frequency and Fermi velocity", "method": {"name": "r²SCAN", "program": "The DFT code and BoltzTraP2 26.3.1", "known_error": "In our tests on 28 metals, its plasma frequencies missed the measured ones by 13% in the median and were mostly too high, most of all in the magnets Fe and FeSn, at 1.7 and 2.6 times the measured."}, "notes": ["BoltzTraP2 interpolated the bands from 662 irreducible k-points. The sums over the Fermi surface are at 300 K, without spin–orbit coupling. The plasma frequency is Drude's, unscreened. All electrons are taken to have one mean free path λ, which isn't calculated. Correlations that make electrons heavier are left out.", "These are the figures of the magnetic order that is given, and can change much with that order.", "The remaining notes are on the crystal's structure and ground state.", "r²SCAN can give a metal moments that are too large, or that the real one lacks, and can choose the wrong order."], "caution": "The crystal's structure or ground state is in some doubt; see the notes after the results.", "structure": {"cell": {"a": 2.486, "c": 8.201}, "sites": [["Ni", "2d", "1/3", "2/3", 0.1196], ["Cu", "2d", "1/3", "2/3", 0.6277]], "relaxed_in": "r²SCAN", "starting_structure": "a calculated one from the Alexandria database"}, "values": {"plasma_frequency_eV": 5.62, "rms_fermi_velocity_1e5_m_per_s": 3.9, "resistivity_times_mean_free_path_1e-16_ohm_m2": 7.59, "lowest_plasma_frequency_eV": 5.01, "highest_plasma_frequency_eV": 5.9, "resistivity_times_mean_free_path_along_best_axis_1e-16_ohm_m2": 6.49, "resistivity_times_mean_free_path_along_worst_axis_1e-16_ohm_m2": 11.5}, "ground_state": {"method": "r²SCAN", "program": "dft", "energy_above_hull_meV_per_atom": 44, "magnetic_order": "antiferromagnetic", "kind_of_order_is_decided_in_this_method": false}, "notes_on_the_results": {"notes": ["The plasma frequency is 5.90 eV in the ab plane and 5.01 along c, with a root mean square of 5.62. On their own k-mesh, these sums have 0.87 states per eV and atom at the Fermi level.", "The resistivity times λ is 6.49 × 10⁻¹⁶ Ω m² in the ab plane and 11.5 along c, with a harmonic mean of 7.59.", "The remaining notes are on the crystal's structure and ground state.", "Another structure of this formula, one from the Materials Project in space group R-3m, lies 5 meV per atom below the crystal.", "The magnetic order is undecided, since the lowest states are too close to rank with confidence."]}, "run_times": {"this_property": ["r²SCAN single point with band energies, 6 runs (8 atoms, 2,916 k-points, spin-polarised): from 20 s (bands at 91 k-points) to 28 s (bands at 331 k-points) on 16 vCPUs (AMD EPYC), summing to 2.4 min.", "BoltzTraP2, band interpolation and Boltzmann transport, 3 runs (8 atoms, 22 bands): from 14 s (91 irreducible k-points) to 21 s (662 irreducible k-points) on 4 vCPUs (AMD EPYC), summing to 51 s.", "Together these used 42 vCPU-minutes."]}}